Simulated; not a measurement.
{"formula": "Ir4Sn3Si", "space_group": "Pm", "property": "orbital make-up of the electronic states", "method": {"name": "r²SCAN, with Löwdin's projections of the states", "program": "our DFT code", "known_error": "In our tests on 61 crystals, our DFT code and VASP agreed within 0.05 eV on a centre and 1 point on a share nine times in ten, but another choice of orbitals often changes a share by 10 to 60% of itself, and typically moves a centre by 0.1 eV, or by 0.3 for an early metal's d and 0.7 for a metal's p."}, "notes": ["Our DFT code projects the states on free atoms' orbitals, made orthogonal by Löwdin's method, and our own script averages over energy, so counts and shares are approximate.", "A shell's centre is the mean energy of the middle 80% of its filled states, over all its element's atoms, and its marks are the means around their 10% and 90% points. Its count includes its share of the bonds, so a formally empty shell has one too.", "Energies are from the Fermi level, and states are counted down to −12 eV, or −17 for Sn 5s, Sn 5p and Si 3p. A shell may have gaps between its marks, so its centre is a mean and needn't be a level. Weight in a distant band can pull a mark far out, and the centre too.", "Densities of states are of both spins, and are converged to about 5%, except beside narrow peaks and in dips. Those at the Fermi level are averaged over about 0.1 eV, so beside a steep edge they take in its tail.", "The rest of the states lies in shells that aren't named, such as most elements' outer s, or in no orbital, as between the atoms. Most metals' empty p shells aren't projected on, so their neighbours' counts and shares take in part of that weight.", "These states are calculated without spin–orbit coupling, which would split Ir 5d and Sn 5p."], "values": {"filled_shells": {"Ir 5d": {"electrons_per_atom": 8.2, "centre_eV": -2.81, "lower_mark_eV": -5.3, "upper_mark_eV": -1.0}, "Sn 5s": {"electrons_per_atom": 1.4, "centre_eV": -8.01, "lower_mark_eV": -10.2, "upper_mark_eV": -3.6}, "Sn 5p": {"electrons_per_atom": 2.5, "centre_eV": -3.91, "lower_mark_eV": -7.5, "upper_mark_eV": -1.3}, "Si 3p": {"electrons_per_atom": 2.6, "centre_eV": -4.27, "lower_mark_eV": -6.9, "upper_mark_eV": -1.5}}, "states_at_the_fermi_level_per_eV_per_atom": 0.37, "mean_states_per_eV_per_atom_in_ranges_from_the_fermi_level": {"−1.5 to 0 eV": 0.73, "−0.3 to 0 eV": 0.38, "0 to 0.3 eV": 0.35, "0 to 1.5 eV": 0.31}, "shares_at_the_fermi_level_percent": {"Ir 5d": 55, "Sn 5p": 23, "Si 3p": 8, "Sn 5s": 6, "the rest": 9}, "states_at_the_fermi_level_per_eV_per_atom_of_its_element": {"Ir 5d": 0.4, "Sn 5s": 0.056, "Sn 5p": 0.23, "Si 3p": 0.22}}, "structure": {"cell": {"a": 5.702, "b": 3.857, "c": 6.585, "beta": 90.39}, "sites": [["Ir", "1a", 0, 0, 0], ["Ir", "1a", 0.4715, 0, 0.9626], ["Ir", "1b", 0.0018, 0.5, 0.5004], ["Ir", "1b", 0.4722, 0.5, 0.5588], ["Sn", "1a", 0.2716, 0, 0.3323], ["Sn", "1a", 0.7651, 0, 0.6591], ["Sn", "1b", 0.7117, 0.5, 0.1709], ["Si", "1b", 0.2038, 0.5, 0.8454]], "relaxed_in": "r²SCAN", "starting_structure": "a calculated one from the Open Quantum Materials Database"}, "ground_state": {"method": "r²SCAN", "program": "our DFT code", "energy_above_hull_meV_per_atom": 92, "magnetic_order": "none"}, "notes_on_the_results": {"notes": ["Within 1.5 eV of the Fermi level the density of states, per eV and atom and averaged over about 0.1 eV, is highest (1.42) at the lower end of that range. Within 1.5 eV of the Fermi level it is lowest (0.23) at +0.80 eV."]}, "run_times": {"this_property": ["Our DFT code, r²SCAN single point with density of states (8 atoms, 324 k-points, 2,040-point k-mesh for the density of states): 1.7 min on 16 vCPUs (Intel Xeon)."]}}